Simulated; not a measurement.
{"series": "Knocking Mo, kicked with any ligands of its own, off bare Mo(110), along the normal, after a modification (added H)", "what_changes": "the coverage, and with it the site", "about": "These values are gathered from the members' own records, and the series may have further members that aren't given here. A pair of members is compared in the methods that have both. The methods disagree on it if two put it in opposite orders, each by more than any stated margin, and it's otherwise too close to tell if one is within that margin. Signs are counted likewise. A percentage is null where the mean size is within the margin. Agreement between methods doesn't show that they're right.", "quantities": [{"quantity": "the least kick that takes it off, in eV", "methods_and_checks": ["Molecular dynamics in r²SCAN in VASP, on few k-points, with each threshold found to within 3%. Where surfaces are compared, each has one site, chosen for its few bonds to the host, and beside a foreign atom if any is. It needn't be the easiest site. A group's atoms all get the same velocity, and the threshold for a recoil of just one of them could be quite different. A sample was searched again in other functionals. Three thresholds in r²SCAN were checked against electron-beam damage. A threshold's largest part is the energy to free an atom, which was checked by 24 elements' cohesive energies, without zero-point or spin–orbit terms. In r²SCAN those are a mean of 0.36 eV (6%) off, and the differences between elements 0.51 eV (25%), of which 94% have the right sign. The three thresholds meet the marks that were set beforehand, but those differences miss theirs, of 20%, so a comparison between elemental solids is rough."], "members": [{"member": "none: Mo from atom 48, with 10 bonds to Mo", "note": "Its own record lists doubts.", "r²SCAN": 7.66}, {"member": "1 in the cell, or 1.2 per nm²: Mo from atom 48, with 11 bonds to H and Mo", "r²SCAN": 7.65}, {"member": "3 in the cell, or 3.6 per nm²: Mo from atom 33, with 11 bonds to H and Mo", "r²SCAN": 7.86}, {"member": "4 in the cell, or 4.8 per nm²: Mo from atom 44, with 12 bonds to H and Mo", "r²SCAN": 7.82}, {"member": "6 in the cell, or 7.2 per nm²: Mo from atom 33, with 12 bonds to H and Mo", "r²SCAN": 7.92}, {"member": "9 in the cell, or 10.7 per nm²: Mo from atom 33, with 13 bonds to H and Mo", "note": "It probably has to squeeze past another atom.", "r²SCAN": 8.43}, {"member": "12 in the cell, or 14.3 per nm²: Mo from atom 32, with 13 bonds to H and Mo", "note": "It probably has to squeeze past another atom.", "r²SCAN": 8.36}, {"member": "18 in the cell, or 21.5 per nm²: Mo from atom 34, with 14 bonds to H and Mo", "note": "It probably has to squeeze past another atom.", "r²SCAN": 9.87}, {"member": "24 in the cell, or 28.6 per nm²: MoH₂ from atom 72, with 11 bonds to H and Mo", "note": "MoH₄ leaves. Its own record lists doubts.", "r²SCAN": 6.47, "PBEsol": 6.81, "RPBE": 5.56}]}, {"quantity": "the frozen removal energy, in eV", "methods_and_checks": ["In VASP, on few k-points. The energy to take the kicked atoms far away with every atom frozen, theirs and the slab's, as single points on the r²SCAN structure. The slab and the free atoms are each neutral, and each the lowest that a few starting spins led to. The other methods start from r²SCAN's electronic states, and only rVV10 has long-range dispersion. Nothing relaxes, so it's more than a desorption energy. It can't be measured."], "members": [{"member": "none: Mo from atom 48, with 10 bonds to Mo", "note": "Its own record lists doubts.", "r²SCAN": 7.36, "r²SCAN+rVV10": 7.75, "PBEsol": 8.95, "RPBE": 7.08}, {"member": "1 in the cell, or 1.2 per nm²: Mo from atom 48, with 11 bonds to H and Mo", "r²SCAN": 7.38, "r²SCAN+rVV10": 7.77, "PBEsol": 9.02, "RPBE": 7.11}, {"member": "3 in the cell, or 3.6 per nm²: Mo from atom 33, with 11 bonds to H and Mo", "r²SCAN": 7.5, "r²SCAN+rVV10": 7.89, "PBEsol": 9.14, "RPBE": 7.22}, {"member": "4 in the cell, or 4.8 per nm²: Mo from atom 44, with 12 bonds to H and Mo", "r²SCAN": 7.49, "r²SCAN+rVV10": 7.88, "PBEsol": 9.16, "RPBE": 7.21}, {"member": "6 in the cell, or 7.2 per nm²: Mo from atom 33, with 12 bonds to H and Mo", "r²SCAN": 7.6, "r²SCAN+rVV10": 7.99, "PBEsol": 9.27, "RPBE": 7.31}, {"member": "9 in the cell, or 10.7 per nm²: Mo from atom 33, with 13 bonds to H and Mo", "r²SCAN": 7.97, "r²SCAN+rVV10": 8.37, "PBEsol": 9.64, "RPBE": 7.64}, {"member": "12 in the cell, or 14.3 per nm²: Mo from atom 32, with 13 bonds to H and Mo", "r²SCAN": 7.87, "r²SCAN+rVV10": 8.27, "PBEsol": 9.55, "RPBE": 7.54}, {"member": "18 in the cell, or 21.5 per nm²: Mo from atom 34, with 14 bonds to H and Mo", "r²SCAN": 9.28, "r²SCAN+rVV10": 9.66, "PBEsol": 10.84, "RPBE": 8.88}, {"member": "24 in the cell, or 28.6 per nm²: MoH₂ from atom 72, with 11 bonds to H and Mo", "note": "Its own record lists doubts.", "r²SCAN": 7.22, "r²SCAN+rVV10": 7.58, "PBEsol": 8.44, "RPBE": 6.62}], "agreement": {"margin": 0.1, "all methods": {"on_each_member's_sign": {"agree": 9, "disagree": 0}, "on_each_pair's_order": {"agree": 30, "disagree": 0, "too_close_to_tell": 6}}, "r²SCAN+rVV10 against r²SCAN": {"on_each_member's_sign": {"agree": 9, "disagree": 0}, "on_each_pair's_order": {"agree": 32, "disagree": 0, "too_close_to_tell": 4}, "mean_difference": 0.388, "mean_absolute_difference_as_percent_of_the_mean_size": 5.0, "mean_absolute_difference_in_changes_between_members_as_percent_of_their_mean_size": 2.0}, "PBEsol against r²SCAN": {"on_each_member's_sign": {"agree": 9, "disagree": 0}, "on_each_pair's_order": {"agree": 32, "disagree": 0, "too_close_to_tell": 4}, "mean_difference": 1.59, "mean_absolute_difference_as_percent_of_the_mean_size": 20.6, "mean_absolute_difference_in_changes_between_members_as_percent_of_their_mean_size": 21.1}, "RPBE against r²SCAN": {"on_each_member's_sign": {"agree": 9, "disagree": 0}, "on_each_pair's_order": {"agree": 30, "disagree": 0, "too_close_to_tell": 6}, "mean_difference": -0.34, "mean_absolute_difference_as_percent_of_the_mean_size": 4.4, "mean_absolute_difference_in_changes_between_members_as_percent_of_their_mean_size": 16.4}}}]}